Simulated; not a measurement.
{"formula": "Ba3GeSe4", "space_group": "Pm", "property": "relaxed structure and formation energy", "method": {"name": "r²SCAN+rVV10", "program": "dft"}, "notes": ["The hull is built from a list of measured and predicted phases of these elements, in the same method. Most of those were relaxed by a learned potential and then loosely by DFT, which in a few left the potential's cell as it was.", "A label such as Ba1 counts that element's sites, in the structure's order.", "The formation energy is relative to bcc Ba, diamond Ge and trigonal Se.", "Our list of phases has no other structure of this formula, so none was compared.", "The gap in r²SCAN+rVV10 is typically 20 to 30% too narrow, by our tests."], "values": {"formation_energy_eV_per_atom": -1.776, "energy_above_hull_meV_per_atom": 123, "cohesive_energy_eV_per_atom": 4.47, "band_gap_eV": 1.11, "gap_is_direct": false, "least_direct_gap_eV": 1.18, "density_g_per_cm3": 5.02, "volume_Å3_per_atom": 33.13, "magnetic_order": "none", "dimensions_of_bonding": 3, "is_polar": true, "nearest_neighbours_Å": {"Ge–Se": 2.58, "Ba–Se": 3.09}, "neighbours": {"Ba1": "6 Se at 3.18 to 3.26 Å [BaSe₆ octahedron, angles 76 to 99°]", "Ba2": "7 Se at 3.26 to 3.66 Å", "Ba3": "6 Se at 3.09 to 3.53 Å [BaSe₆ octahedron, uneven bonds, angles 87 to 93°]", "Ge": "3 Se (1 at 2.58 and 2 at 2.66 Å) [distorted GeSe₃ trigonal pyramid]", "Se1": "6 Ba at 3.22 to 3.63 Å", "Se2": "2 Ge at 2.66 Å (119° apart) and 3 Ba (1 at 3.18, 1 at 3.38 and 1 at 3.66 Å)", "Se3": "1 Ge at 2.58 Å and 5 Ba (2 at 3.25, 2 at 3.26 and 1 at 3.53 Å)", "Se4": "5 Ba (1 at 3.09, 2 at 3.26 and 2 at 3.28 Å)"}, "shortest_distances_of_other_pairs_Å": {"Ba–Ge": 3.94}, "lowest_mixture_of_other_formulas": [{"formula": "BaSe", "space_group": "Fm-3m", "share_of_atoms": 0.5, "formation_energy_eV_per_atom": -2.395, "structure_is_from": "the Materials Project"}, {"formula": "Ba2GeSe4", "space_group": "P2_1/m", "share_of_atoms": 0.438, "formation_energy_eV_per_atom": -1.604, "structure_is_from": "the Materials Project"}, {"formula": "Ge", "share_of_atoms": 0.062}], "energy_above_that_mixture_meV_per_atom": 123}, "structure": {"cell": {"a": 4.621, "b": 4.576, "c": 12.586, "beta": 95.28}, "sites": [["Ba", "1a", 0, 0, 0], ["Ba", "1a", 0.1408, 0, 0.546], ["Ba", "1b", 0.5699, 0.5, 0.2705], ["Ge", "1b", 0.4637, 0.5, 0.7827], ["Se", "1a", 0.0655, 0, 0.2566], ["Se", "1a", 0.7411, 0, 0.7574], ["Se", "1b", 0.5001, 0.5, 0.9887], ["Se", "1b", 0.6296, 0.5, 0.5172]], "relaxed_in": "r²SCAN+rVV10", "before_relaxation": {"source": "a calculated one from the Open Quantum Materials Database", "space_group": "Pm", "cell": {"a": 4.703, "b": 4.617, "c": 12.828, "beta": 93.27}, "sites": [["Ba", "1a", 0, 0, 0], ["Ba", "1a", 0.0899, 0, 0.534], ["Ba", "1b", 0.542, 0.5, 0.2672], ["Ge", "1b", 0.4798, 0.5, 0.7831], ["Se", "1a", 0.0392, 0, 0.2569], ["Se", "1a", 0.7632, 0, 0.7595], ["Se", "1b", 0.5013, 0.5, 0.9907], ["Se", "1b", 0.5822, 0.5, 0.5137]]}}, "notes_on_the_results": {"notes": ["DFT reaches this structure both by itself and after a learned potential has taken the relaxation's first steps. No distortion of lower symmetry was looked for, except any that an order of spins or orbitals brings, so the crystal may be unstable against one.", "Through its 6 Se, Ba1 shares edges with 8 Ba and 2 Ge, and corners with 7 Ba (Ba–Se–Ba 125 to 180°) and 2 Ge. Through its 7 Se, Ba2 shares faces with 2 Ba, edges with 6 Ba, and corners with 7 Ba and 4 Ge. Through its 6 Se, Ba3 shares edges with 12 Ba, and corners with 4 Ba (Ba–Se–Ba 174°) and 1 Ge. Through its 3 Se, Ge shares edges with 2 Ba, and corners with 7 Ba and 2 Ge (Ge–Se–Ge 119°).", "No moments survive from a start with parallel spins.", "The band gap is indirect, from Γ to a point near k = (0.5, 0.1, −0.5). The least direct gap lies at a point near k = (0.49, 0.09, −0.53). Here k is in the reciprocal axes of the conventional cell."], "on_the_method": {"known_error": "On compounds with a large volume per atom in our tests, it missed measured formation enthalpies by 0.06 eV per atom and volumes by 1.7% on average. Its competing phases and elements may have used any of our builds. Put on one zero, their energies agreed within 0.13 meV per atom in nine of ten, but about one magnetic run in fifty ended in another state."}}, "run_times": {"relaxation_and_ground_state": ["The learned potential PET-MAD, first guess at the structure, which DFT may not use (8 atoms): 15 s on 4 vCPUs (AMD EPYC).", "r²SCAN+rVV10 single point, 3 runs (8 atoms): from 19 s (32 k-points, spin-polarised) to 23 s (168 k-points) on 4 vCPUs (AMD EPYC), summing to 62 s.", "r²SCAN+rVV10 relaxation, 3 runs (8 atoms): from 14 s (24 k-points, 7 steps) to 27 s (32 k-points, 11 steps) on 4 vCPUs (AMD EPYC), summing to 59 s.", "r²SCAN+rVV10 single point with band energies (8 atoms, 40 k-points, bands at 97 k-points): 12 s on 16 vCPUs (AMD EPYC).", "r²SCAN+rVV10 single point with band energies, 4 runs (8 atoms, 40 k-points): from 13 s to 17 s (both of those: bands at 15 k-points) on 4 vCPUs (AMD EPYC), summing to 60 s.", "Together these used 16 vCPU-minutes."]}}